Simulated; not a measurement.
{"step": "IrH(CO)2* → Ir(CO)2* + H*", "face": "Ir(111)", "about": "Part of a network of reactions for the thermal atomic layer deposition of Ir on itself. The slab was cut from the crystal at rev-vdW-DF2's lattice (a = 3.859 Å), and is 11.1 Å thick, with its lowest 67% of atoms held. In rev-vdW-DF2's tests of this slab with Cl, CO and an adatom, a finer k-mesh than the energies' moved an energy of adsorption by up to 0.02 eV (1.0%), a wider cell (where the site was the same) by 0.05 eV (2.3%), and more held layers by 0.06 eV (2.9%), where the percentages are of those energies' mean size.", "method": "Plane-wave PAW DFT in our DFT code. rev-vdW-DF2 made the structures and vibrations, from starts that learned potentials proposed, and r²SCAN+rVV10, optB88-vdW and RPBE are single points on those structures. optB88-vdW is close kin to rev-vdW-DF2, so their agreement shows little, and RPBE has no dispersion, so it binds large fragments too weakly. A star marks what is adsorbed. Each fragment is alone in its cell on a clean face, where a film that grows is crowded and rough. Energies are electronic, with no zero-point energy unless they say so. The slab is Ir96, with its lowest 64 atoms held, in a cell of 1.03 nm² by 30 Å, with a dipole correction. Its k-mesh is 2×2 shifted for structures and 3×3 shifted for energies, which are extrapolated from a Gaussian smearing of 0.2 eV. Each energy had a search for lower electronic states. rev-vdW-DF2's also tested for a magnet, and the other methods have spin only where it found one. Wavenumbers are with the slab held still, so by the reduced mass the stretch of a bond to one of its atoms is too low, by up to about half where that atom is much the lighter. Reactants and products are each at their lowest found, and apart, from runs that aren't among those timed here. Atoms count as bonded within 1.22 times the sum of their covalent radii plus 0.1 Å, and hollows of different stacking aren't told apart.", "search": "The learned potential PET-MAD began 18 scans and 40 guesses with the bonds half made, and refined the lowest, which it also tried at 24 other places. Another learned potential climbed from 32 copies of the lowest tops. DFT tried 4 of the lowest paths, and a lower one may exist. Moves between sites and conformers are taken to be faster than the step. One calculator jumped between all these structures, which is the likely cause of any warning on its trajectory's energy.", "known_errors": ["Against 15 barriers of small molecules on Ru, Rh, Ir and NiAl, derived from measurements (three are those of functionals that match molecular beams, one of them RPBE), the mean absolute error was 0.41 eV (46% of the mean size) in rev-vdW-DF2, 0.50 (55%) in r²SCAN+rVV10, 0.35 (39%) in optB88-vdW and 0.16 (18%) in RPBE. On average rev-vdW-DF2 put the 7 from the gas 0.56 eV (77%) too low, the 5 splittings on the surface 0.29 eV (31%) too low and the 3 recombinations 0.28 eV (22%) too high. In rev-vdW-DF2, 29 differences between them of over 0.2 eV (0.87 on average) were 58% off, and 86% had the right sign. So rev-vdW-DF2 missed our pass mark (0.2 eV and 25%, with differences under 50% off and 85% right in sign). RPBE met it. Trends between faces are barely tested. No measured case had a halogen, a precursor or a large ligand, or was on Mo or a silicide.", "In all 26 whole reactions that were checked against tabulated enthalpies (of metal halides, carbonyls and RuO₄), all four methods put the way from the gaseous precursor to the film too far uphill, by a mean 1.6 to 1.9 eV a molecule (47% to 57% of the mean size). Their spread doesn't show this error, and how it's shared among the steps is unknown.", "A random 162 steps were searched again on PET-MAD alone, about three times as hard and from another seed. In rev-vdW-DF2 its top was over 0.1 eV lower (about 14% of a typical barrier) in 24, and that much higher in 11. Only 10 of the lower ones were converged saddles that lead to the products, and those were at most 0.5 eV lower.", "As a test of the program alone, VASP made r²SCAN+rVV10 single points on the same structures for 1099 steps of smaller fragments without spin. Its barriers differed from our DFT code's by a mean 0.004 eV (0.6% of their mean size), and by at most 0.03."], "outcome": "The top is a saddle that was converged on DFT's forces, with a negative curvature along its mode. DFT relaxations from its two sides gave the structures before and after it. Those could stop at 0.05 eV/Å, so either may be a shelf and no true minimum.", "top_above_the_reactants_eV": {"rev-vdW-DF2": 0.18, "r²SCAN+rVV10": 0.18, "optB88-vdW": 0.2, "RPBE": 0.31, "range": "0.13 eV, 60% of their mean size (0.02 eV without RPBE)"}, "reaction_energy_eV": {"rev-vdW-DF2": 0.05, "r²SCAN+rVV10": 0.06, "optB88-vdW": 0.02, "RPBE": 0.03, "range": "0.04 eV, of values near zero (0.04 eV without RPBE)", "signs": "too near zero to tell"}, "rates": {"about": "By transition-state theory, at kT/h over the highest in free energy of the top and the two sides, with no tunnelling, diffusion or count of equivalent paths. Where two fragments meet, a constant is per site, and is to be multiplied by both coverages. The adsorbate's atoms vibrate harmonically on a rigid slab, with imaginary modes and those under 50 cm⁻¹ raised to that, which understates the entropy of what is loosely bound.", "°C": [200, 300, 400], "forward": {"rev-vdW-DF2_zero_point_change_to_the_top_eV": -0.06, "rev-vdW-DF2_prefactor_over_the_top_at_300_°C_per_s": "1.8e+12", "log10_rate_constant_per_s": {"rev-vdW-DF2": [10.9, 11.2, 11.4], "r²SCAN+rVV10": [10.9, 11.1, 11.4], "optB88-vdW": [10.7, 11.0, 11.2], "RPBE": [9.5, 10.0, 10.4], "range": [1.4, 1.2, 1.0], "range_without_RPBE": [0.2, 0.2, 0.2]}}, "backward": {"rev-vdW-DF2_zero_point_change_to_the_top_eV": -0.04, "rev-vdW-DF2_prefactor_over_the_top_at_300_°C_per_s": "1.0e+12", "log10_rate_constant_per_s": {"rev-vdW-DF2": [11.0, 11.2, 11.4], "r²SCAN+rVV10": [11.1, 11.3, 11.4], "optB88-vdW": [10.5, 10.8, 11.0], "RPBE": [9.4, 9.9, 10.2], "range": [1.7, 1.4, 1.2], "range_without_RPBE": [0.6, 0.5, 0.4]}}}, "in_rev-vdW-DF2": {"apart": {"IrH(CO)2*": "Ir to 3 Ir; H to 1 Ir", "Ir(CO)2*": "Ir to 3 Ir", "H*": "H to 1 Ir"}, "along_the_path": {"before": {"eV_against_the_top_on_the_structures_mesh": -0.02, "parting_Ir1–H6_Å": 1.96, "bonded": "Ir to 3 Ir; C to 1 Ir; H to 1 Ir"}, "top": {"eV_against_the_top_on_the_structures_mesh": 0.0, "parting_Ir1–H6_Å": 2.36, "bonded": "Ir to 3 Ir; C to 1 Ir; H to 1 Ir"}, "after": {"eV_against_the_top_on_the_structures_mesh": -0.02, "parting_Ir1–H6_Å": 2.93, "bonded": "Ir to 3 Ir; C to 1 Ir; H to 1 Ir"}}, "at_the_top": {"bonds_to_the_slab_Å": {"Ir1–Ir(s)": [2.52, 2.59, 2.83], "C4–Ir(s)": [2.06], "H6–Ir(s)": [1.64]}, "own_bonds_Å": {"Ir1–C2": 1.88, "C2–O3": 1.16, "Ir1–C4": 1.99, "C4–O5": 1.18}, "bader_charge_e": -0.14, "bader_charges_e": {"Ir1": 0.33, "C2": 0.94, "O3": -1.07, "C4": 0.82, "O5": -1.07, "H6": -0.09}, "work_function_eV": {"clean": 5.75, "with_it": 5.97}, "d_band_centre_of_the_bonded_atoms_when_clean_eV": -2.13, "largest_move_of_a_slab_atom_Å": 0.19, "wavenumbers_cm-1": "41i 34 49 61 93 135 190 232 369 401 417 442 461 483 495 1786 1844 1998", "structure_Å": "Ir1 0.00 0.00 2.07; C2 -0.72 -0.57 3.71; O3 -1.18 -0.94 4.70; C4 -0.04 1.98 2.24; O5 -0.09 2.78 3.12; H6 0.11 -2.33 1.72; Ir(s) -1.42 -0.27 0.01; Ir(s) 1.55 -0.28 0.01; Ir(s) 0.07 2.12 0.19; Ir(s) 0.07 -2.60 0.10"}}, "run_times": ["a search for a fragment's poses with the learned potential PET-MAD (102 atoms): 899 s on 16 vCPUs (AMD EPYC).", "a search for a step's saddles with the learned potential PET-MAD (102 atoms): 666 s on 16 vCPUs (AMD EPYC).", "rev-vdW-DF2 search for a saddle and its ends in our DFT code, with the learned potential PET-MAD choosing the steps, 2 runs (102 atoms): 729 to 1,752 s each on 16 vCPUs (AMD EPYC).", "rev-vdW-DF2 relaxation of a slab in our DFT code (96 atoms): 58 s on 16 vCPUs (AMD EPYC).", "rev-vdW-DF2 single point on a slab in our DFT code, with a search for lower electronic states, 3 runs (96 to 102 atoms): 37 to 881 s each on 16 vCPUs (AMD EPYC).", "r²SCAN+rVV10 single point on a slab in our DFT code, with a search for lower electronic states, 2 runs (96 to 102 atoms): 276 to 335 s each on 16 vCPUs (AMD EPYC).", "optB88-vdW single point on a slab in our DFT code, with a search for lower electronic states, 2 runs (96 to 102 atoms): 70 to 359 s each on 16 vCPUs (AMD EPYC, Intel Xeon).", "RPBE single point on a slab in our DFT code, with a search for lower electronic states, 2 runs (96 to 102 atoms): 52 to 82 s each on 16 vCPUs (AMD EPYC).", "searches for saddles and their ends with a learned potential, and not DFT (102 atoms): 20 s on one shared H100.", "rev-vdW-DF2 force constants of an adsorbate by finite differences in our DFT code (102 atoms): 1,484 s on 16 vCPUs (AMD EPYC)."]}